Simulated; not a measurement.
{"formula": "BaErReN4", "space_group": "P2_1/m", "property": "effective masses", "method": {"name": "r²SCAN without spin–orbit coupling or phonons, as the bare bands' conductivity masses, averaged over each edge's carriers at 300 K", "program": "Our DFT code and BoltzTraP2 26.3.1", "known_error": "We have no test with 4f electrons in the core, and in our tests against HSE06 with spin–orbit coupling, r²SCAN's mean masses were 8% off for the electrons of 12 semiconductors and 13% off for the holes of nine, which were mostly too light."}, "notes": ["A carrier's mass is the harmonic mean over directions.", "The distance to the next band is the least at one k-point, among the states within 0.1 eV of the edge.", "Spin–orbit coupling on its heavy atoms can change the masses markedly.", "Real 4f levels, which are left out, can lie within the gap, and then take the place of a band edge.", "Coordinates of k are in the reciprocal axes of the conventional cell.", "The remaining notes are on the crystal's structure and ground state.", "Er is calculated as trivalent, with its 4f electrons held in the core, so their moment and levels are left out. Its PAW file is pslibrary's, regenerated with an added f projector that was set by agreement with VASP.", "The gap in r²SCAN is usually too narrow, but the 4f levels that are left out, above all Pr's and Tb's, can really lie inside a wide gap, and make the real one narrower still.", "The ground state's values with spin–orbit coupling are our DFT code's without it, plus the changes that VASP finds in r²SCAN, since our DFT code can't add it with our PAW files that hold 4f electrons in the core."], "caution": "Some of these results are doubtful; see the notes after them.", "structure": {"cell": {"a": 5.85, "b": 5.918, "c": 7.379, "beta": 106.97}, "sites": [["Ba", "2e", 0.2194, 0.25, 0.4311], ["Er", "2e", 0.3004, 0.25, 0.9596], ["Re", "2e", 0.7556, 0.25, 0.8364], ["N", "2e", 0.9461, 0.25, 0.6815], ["N", "2e", 0.9548, 0.25, 0.0687], ["N", "4f", 0.4497, 0.5103, 0.196]], "relaxed_in": "r²SCAN", "starting_structure": "a calculated one from the Alexandria database"}, "values": {"electron_mass_mₑ": 1.7, "electron_masses_by_direction_mₑ": {"along b": 0.98, "at 3° from c": 1.9, "at 3° from the normal to the bc plane": 5.5}, "electron_density_of_states_mass_mₑ": 3.0, "effective_density_of_conduction_states_at_300_K_per_cm3": 1.3e+20, "conduction_bottom_at": "Γ", "distance_to_the_next_conduction_band_eV": 0.4, "hole_mass_mₑ": 2.2, "hole_masses_by_direction_mₑ": {"along b": 0.86, "along a": 6.8, "normal to the ab plane": 18}, "hole_density_of_states_mass_mₑ": 3.9, "effective_density_of_valence_states_at_300_K_per_cm3": 1.9e+20, "valence_top_at": "zone-boundary point k = (0.5, 0, 0)", "distance_to_the_next_valence_band_eV": 0.22}, "ground_state": {"method": "r²SCAN", "program": "our DFT code", "energy_above_hull_meV_per_atom": 0, "magnetic_order_without_4f_moments": "none"}, "notes_on_the_results": {"notes": ["HSE06 puts the conduction bottom near k = (0.14, 0, −0.02), so the electrons' masses may differ from these."]}, "run_times": {"this_property": ["Our DFT code, r²SCAN single point with band energies, 5 runs (14 atoms, 36 k-points): from 8 s (bands at 66 k-points) to 23 s (bands at 293 k-points) on 16 vCPUs (Intel Xeon), summing to 82 s.", "Our DFT code, r²SCAN single point with band energies (14 atoms, 36 k-points, bands at 1 k-point): 16 s on 4 vCPUs (Intel Xeon).", "BoltzTraP2, band interpolation and Boltzmann transport (14 atoms, 6 bands, 579 irreducible k-points): 5 s on 4 vCPUs (AMD EPYC).", "Together these used 23 vCPU-minutes."]}}